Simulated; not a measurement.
{"formula": "Au3Sn2Ge", "space_group": "Cmc2_1", "property": "Bader charges", "method": {"name": "r²SCAN, with Bader's analysis of the density", "program": "our DFT code", "known_error": "In our tests on over 100 crystals, our DFT code's and VASP's mean charges of an element differed by 0.01 e in the median, and by about 0.3 e at most, in perchlorates, where our DFT code's match a calculation with all the electrons."}, "notes": ["A Bader charge is not an oxidation state: in a salt it's usually smaller, and in an alloy it also counts how the atoms share the space.", "Our own script averages the atoms' charges, and gives any maximum of the density on a bond between two like atoms of a non-metal or metalloid to those atoms.", "Electrons between the atoms, as in an electride, count as an atom's unless the density has a maximum there.", "The values leave out spin–orbit coupling."], "caution": "The crystal's structure or ground state is in some doubt; see the notes after the results.", "values": {"mean_charges_e": {"Au": -0.65, "Sn": 0.73, "Ge": 0.51}, "mean_basin_volumes_Å3": {"Au": 24.1, "Sn": 22.3, "Ge": 17.5}}, "structure": {"cell": {"a": 11.293, "b": 8.631, "c": 5.506}, "sites": [["Au", "4a", 0, 0.0697, 0], ["Au", "8b", 0.1422, 0.4335, 0.4887], ["Sn", "8b", 0.1764, 0.1381, 0.659], ["Ge", "4a", 0, 0.347, 0.1443]], "relaxed_in": "r²SCAN", "starting_structure": "a calculated one from the Alexandria database"}, "ground_state": {"method": "r²SCAN", "program": "our DFT code", "energy_above_hull_meV_per_atom": 76, "magnetic_order": "none"}, "notes_on_the_results": {"notes": ["The remaining notes are on the crystal's structure and ground state.", "Started from a learned potential's guess instead, DFT relaxes the crystal into another form, with space group Cmcm and 21.88 Å³ per atom, which is 28 meV per atom lower, and which the energy above the hull doesn't count."]}, "run_times": {"this_property": ["Our DFT code, r²SCAN single point with Bader charges (12 atoms, 336 k-points): 19 s on 16 vCPUs (AMD EPYC)."]}}